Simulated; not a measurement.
{"formula": "Cu3N", "space_group": "Pm-3m", "property": "Seebeck coefficient against doping and temperature", "of": {"carriers": "holes"}, "method": {"name": "Boltzmann equation at a constant relaxation time, on r²SCAN's bands with spin–orbit coupling", "program": "The DFT code and BoltzTraP2 26.3.1", "known_error": "In our tests on 18 doped crystals with gaps under 1 eV in r²SCAN, it missed 76 measured coefficients by 24 μV/K in the median, and nine in ten by under 100."}, "notes": ["BoltzTraP2 interpolated the bands from 185 k-points that symmetry leaves distinct, and misses further points near the edges by about 1 meV.", "The undoped values hang on the gap, and the coefficient above all on the assumption that electrons and holes have the same relaxation time.", "Each mass is that of one parabolic band with as many holes and the same conductivity or Seebeck coefficient. Those are of the holes alone, and count the undoped crystal's own among them.", "While one sign of carrier conducts, the coefficient depends on how the relaxation time changes with energy, and not on its length. The second set of values has scattering in proportion to the density of states, which in doped crystals missed measurements by more, nearly always falling short, and sometimes had the wrong sign.", "Doping only moves the Fermi level in the static crystal's bands, which is crude at 10²¹ per cm³. Phonon drag and polarons are left out, and whether the crystal can be so doped or so heated isn't calculated."], "caution": "Some of these results are doubtful; see the notes after them.", "structure": {"cell": {"a": 3.788}, "sites": [["Cu", "3c", 0, 0.5, 0.5], ["N", "1b", 0.5, 0.5, 0.5]], "relaxed_in": "r²SCAN", "starting_structure": "a measured one from the Crystallography Open Database"}, "values": {"net_doping_per_cm3": [1e+18, 1e+19, 1e+20, 1e+21], "seebeck_coefficient_microvolt_per_K": {"300 K": [96, 300, 181, 60], "600 K": [-168, -78, 235, 112], "900 K": [-147, -132, 66, 150]}, "seebeck_coefficient_with_scattering_by_density_of_states_microvolt_per_K": {"300 K": [123, 100, 38, 30], "600 K": [-200, -164, 56, 59], "900 K": [-185, -185, -127, 68]}, "conductivity_over_relaxation_time_1e18_per_ohm_m_s": {"300 K": [0.083, 0.41, 3.4, 28], "600 K": [1.7, 1.5, 3.2, 26], "900 K": [6.1, 5.8, 5.1, 25]}, "undoped_seebeck_coefficient_microvolt_per_K": {"300 K": -238, "600 K": -176, "900 K": -149}, "undoped_seebeck_coefficient_with_scattering_by_density_of_states_microvolt_per_K": {"300 K": -81, "600 K": -202, "900 K": -185}, "undoped_conductivity_over_relaxation_time_1e18_per_ohm_m_s": {"300 K": 0.092, "600 K": 1.8, "900 K": 6.1}, "undoped_carriers_of_each_sign_per_cm3": {"300 K": 5.2e+17, "600 K": 1.1e+19, "900 K": 4.2e+19}, "fermi_level_below_the_valence_band_top_eV": {"300 K": [-0.05, 0.01, 0.08, 0.23], "600 K": [-0.09, -0.07, 0.03, 0.21], "900 K": [-0.11, -0.11, -0.03, 0.18]}, "conductivity_mass_in_electron_masses": {"300 K": [0.64, 0.7, 0.84, 1.0], "600 K": [0.89, 0.89, 0.92, 1.1], "900 K": [1.0, 1.0, 1.0, 1.1]}, "seebeck_mass_in_electron_masses": {"300 K": [0.91, 1.1, 1.7, 2.0], "600 K": [1.8, 1.8, 1.9, 2.1], "900 K": [2.0, 2.0, 2.0, 2.1]}, "highest_power_factor_over_relaxation_time_1e10_W_per_m_K2_s": {"300 K": 13, "600 K": 34, "900 K": 56}, "doping_at_that_power_factor_per_cm3": {"300 K": 3e+20, "600 K": 7e+20, "900 K": 1e+21}, "seebeck_coefficient_at_that_power_factor_microvolt_per_K": {"300 K": 121, "600 K": 137, "900 K": 150}, "gap_of_these_bands_eV": 0.16}, "ground_state": {"method": "r²SCAN", "program": "dft", "energy_above_hull_meV_per_atom": 242, "magnetic_order": "none"}, "notes_on_the_results": {"notes": ["The undoped crystal's own electrons and holes change the coefficient by 10 μV/K or more up to 10¹⁸ per cm³ at 300 K, up to 10²⁰ at 600 K and up to 10²⁰ at 900 K, and the second set's often at heavier doping and lower temperature too. Those values, of which some even have their sign reversed, hang on the gap, and on giving electrons and holes the same relaxation time. r²SCAN usually makes a gap too narrow. HSE06 gives these bands a gap of 0.76 eV.", "The bands have a gap of 0.16 eV, against a gap of 0.23 eV without spin–orbit coupling.", "Within 0.3 eV of their top, the valence bands have maxima at R (one valley) and at R (one valley, shared by 2 bands, 0.10 eV lower). Valleys with a barrier of under 15 meV between them count as one.", "The highest power factor is sought among the dopings of 10¹⁷ to 10²¹ per cm³ that give the coefficient the carriers' own sign, and leave the Fermi level within 0.5 eV of the gap. At 900 K it is still rising at one of those limits.", "The remaining notes are on the crystal's structure and ground state.", "Learned potentials relaxed some other structures of this formula and put them higher, and DFT didn't calculate them, so one may still be lower.", "In r²SCAN, a gap as narrow as this crystal's is often half the real one, or less."]}, "run_times": {"this_property": ["r²SCAN+SOC single point with band energies, 4 runs (4 atoms, 500 k-points): from 11 s (bands at 40 k-points) to 12 s (bands at 75 k-points) on 4 vCPUs (AMD EPYC), summing to 46 s.", "BoltzTraP2, band interpolation and Boltzmann transport (4 atoms, 6 bands, 185 irreducible k-points): 22 s on 4 vCPUs (Intel Xeon).", "BoltzTraP2, band interpolation and search for valleys (4 atoms, 6 bands, 185 irreducible k-points): 15 s on 4 vCPUs (Intel Xeon).", "Together these used 5.5 vCPU-minutes."]}}